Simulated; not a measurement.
{"formula": "Sc4C3", "space_group": "I-43d", "property": "lattice thermal conductivity", "of": {"temperature_K": 600}, "method": {"name": "the phonons' Boltzmann equation with three-phonon, four-phonon and isotope scattering, and wave-like tunnelling between branches, on forces from r²SCAN", "program": "The DFT code, phono3py 4.13 and FourPhonon 1.3, with our own scripts for the force constants", "known_error": "In our test of r²SCAN near 300 K on 44 crystals that are bonded in three dimensions, it lay typically 13% above single crystals' measured values and 50% above polycrystals', and one in ten was off by a factor of 2."}, "notes": ["The conductivity is a mean over directions, for the perfect lattice as it is at 0 K, whether or not that survives to this temperature.", "The force constants were fitted to the forces in 56 randomly displaced supercells, with Born charges found by perturbation theory with r²SCAN.", "The strongest bonds set the cubic forces' share, which says little of a loosely held atom.", "The carriers' medians are weighted by the heat that each mode carries, and that of the free path needn't be the product of the other two. These medians follow whichever modes still carry the heat, so more scattering can raise them.", "Branches are counted from the lowest at each wavevector.", "The phonons' mesh has 729 wavevectors, and a listed mode's share of the heat is that of all its equivalent wavevectors together. The modes nearest Γ also stand for the longer waves that the mesh misses, so their shares, and those of the lowest frequencies, depend on the mesh. The four-phonon rates are sampled at random, so the lifetime and share of a mode that is scattered mostly that way can be far off.", "Tunnelling between branches is in the conductivity, and is left out of the shares of the heat and of the medians. Tunnelling isn't calculated again for any figure in grains, with one isotope or without four-phonon scattering.", "The grains' walls are taken to scatter every phonon.", "Wavevectors q are in the reciprocal axes of the conventional cell.", "The remaining notes are on the crystal's structure and ground state.", "In an intermetallic compound, boride, carbide or silicide of a transition metal, the gap in r²SCAN can be too wide as well as too narrow."], "structure": {"cell": {"a": 7.203}, "sites": [["Sc", "16c", 0.0491, 0.0491, 0.0491], ["C", "12a", 0.375, 0, 0.25]], "relaxed_in": "r²SCAN", "starting_structure": "a calculated one from the Materials Project"}, "values": {"conductivity_W_per_m_K": 5.3, "isotopically_pure_conductivity_W_per_m_K": 5.4, "conductivity_in_100_nm_grains_W_per_m_K": 4.6, "lattice_thermal_diffusivity_mm2_per_s": 1.8, "isochoric_heat_capacity_MJ_per_m3_K": 2.91, "heat_carriers": {"median_free_path_nm": 8.5, "median_speed_km_per_s": 3.7, "median_lifetime_ps": 1.9, "percent_of_heat_capacity_that_carries_half_the_heat": 2.5}, "frequency_below_which_heat_is_carried_cm-1": {"50%": 115, "90%": 288}, "percent_of_heat_by_frequency_cm-1": {"0 to 50": 13, "50 to 100": 27, "100 to 150": 24, "150 to 200": 10, "200 to 250": 12, "250 to 300": 5, "300 to 350": 4, "over 350": 5}, "percent_of_heat_by_branch": {"1": 24, "2": 22, "3": 17, "4": 4, "5": 1, "6": 1, "7 to 42": 31}, "modes_that_carry_the_most_heat": [{"branch": 1, "at": "q = (1/9, 1/9, 0)", "equivalent_wavevectors": 12, "frequency_cm-1": 31, "speed_km_per_s": 4.2, "lifetime_ps": 27, "percent_of_heat": 7.2}, {"branch": 3, "at": "q = (1/9, 1/9, 0)", "equivalent_wavevectors": 12, "frequency_cm-1": 53, "speed_km_per_s": 7.2, "lifetime_ps": 5.3, "percent_of_heat": 4.2}, {"branch": 3, "at": "q = (2/9, 1/9, 1/9)", "equivalent_wavevectors": 24, "frequency_cm-1": 91, "speed_km_per_s": 6.7, "lifetime_ps": 3.4, "percent_of_heat": 3.5}, {"branch": 2, "at": "q = (1/9, 1/9, 0)", "equivalent_wavevectors": 12, "frequency_cm-1": 32, "speed_km_per_s": 4.3, "lifetime_ps": 9.8, "percent_of_heat": 2.8}, {"branch": 1, "at": "q = (2/9, 1/9, 1/9)", "equivalent_wavevectors": 24, "frequency_cm-1": 53, "speed_km_per_s": 4.3, "lifetime_ps": 6.1, "percent_of_heat": 2.6}, {"branch": 2, "at": "q = (1/3, 2/9, 1/9)", "equivalent_wavevectors": 48, "frequency_cm-1": 81, "speed_km_per_s": 4.2, "lifetime_ps": 3.1, "percent_of_heat": 2.2}, {"branch": 3, "at": "q = (1/3, 2/9, 1/9)", "equivalent_wavevectors": 48, "frequency_cm-1": 132, "speed_km_per_s": 5.6, "lifetime_ps": 1.7, "percent_of_heat": 2.1}, {"branch": 1, "at": "q = (1/3, 1/9, 0)", "equivalent_wavevectors": 24, "frequency_cm-1": 67, "speed_km_per_s": 4.0, "lifetime_ps": 5.5, "percent_of_heat": 1.8}], "heat_capacity_weighted_anharmonic_linewidth_percent_of_frequency": 2.4, "cubic_forces_at_classical_thermal_displacements_percent_of_harmonic": 18, "four_phonon_percent_of_heat_carrying_phonons_scattering": 20, "tunnelling_percent_of_conductivity": 18}, "ground_state": {"method": "r²SCAN", "program": "dft", "energy_above_hull_meV_per_atom": 0, "magnetic_order": "none"}, "notes_on_the_results": {"notes": ["The conductivity would be 23% higher without four-phonon scattering, and 1% lower in the relaxation-time approximation.", "Our own correction for the longest sound waves, which phono3py's mesh samples poorly, gives 7% of the conductivity.", "A separate calculation of its harmonic spectrum, by frozen waves, found no imaginary mode at its own wavevectors."]}, "run_times": {"this_property": ["Drawing of randomly displaced supercells: 1 s on 4 vCPUs (Intel Xeon).", "r²SCAN single point, 60 runs: from 7 s (42 atoms, 12 k-points) to 38 s (70 atoms, 16 k-points) on 16 vCPUs, summing to 13 min.", "r²SCAN DFPT permittivity and Born charges with their ground state (14 atoms, 6×6×6 k-mesh, 8×8×8 k-mesh for the field's response in a reduced basis): 2.6 min on 16 vCPUs (Intel Xeon).", "phono3py and FourPhonon, phonon Boltzmann transport with three-phonon scattering and randomly sampled four-phonon processes, after a fit of force constants to given forces (14 atoms, 729 three-phonon q-points): 2.2 min on 16 vCPUs (Intel Xeon).", "Together these used 4.8 vCPU-hours."]}}